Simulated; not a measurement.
{"material": "amorphous SiO₂/largely crystalline HfO₂ with an oxide layer of 75% Dy and 25% Al", "family": "dipole layers between amorphous silica and largely crystalline hafnia", "design": {"dopant": "Dy", "codopant": "Al", "share": 25}, "added_cations_1e14_per_cm2": {"Al": 1.81, "Dy": 5.44}, "method": "Learned potentials made this structure. NEP89 quenched the two films, and PET-MAD relaxed them, and then, with every mass set to 25 u, melted the middle of the stack at 5000 K, held it at 3200 K for 4.5 ps, cooled it to 1400 K in 9 ps and then to 100 K, and relaxed it. r²SCAN in our DFT code at 500 eV (PAW, Γ point, dipole correction) then relaxed it for up to 12 steps, towards 0.12 eV/Å. Atoms tagged 0 stayed where the potentials put them, and those tagged 2 moved as one body. The undoped stacks' and crystalline oxides' values were calculated beforehand in our DFT code, with the same PAW files. A threshold shift is the vacuum step of a blank, which is the same stack with a layer of HfO₂, less this stack's. The learned potential is poor for open 4f shells, so it melted Y in place of Dy, and only the DFT relaxation tells the two apart. There Dy is trivalent, with its 4f electrons held in the core, so their levels are left out of the gap.", "check_against_measurements": "This method missed its check: for six elements, differences between mean shifts were 0.32 V off, where 0.25 was allowed and predicting no change gives 0.44. That supports a large change's direction, and not its size. The other quantities are unchecked. Measured with Al alone, in other stacks: +40 mV for each 10¹⁴/cm² (Suarez-Segovia et al., IEEE Electron Device Letters), and +0.12 V for 0.56 nm of its oxide (Zheng et al., IEEE Transactions on Electron Devices, 2022). Measured with Dy alone, in other stacks: about −0.25 V from a 1 nm cap, of which an unknown share reached the interface (Van Elshocht et al., Journal of Vacuum Science and Technology B 27, 209, 2009).", "limits": "There is no silicon channel, gate metal or fixed charge, and the layer was put at the interface by hand. The potentials have no explicit long-range electrostatics. PET-MAD's energies favour large dipoles more than r²SCAN's do, so it probably exaggerates differences between layers. The slab's free faces can set its gap. The melt's height is fixed by an assumed volume for each oxide, which the added thickness mostly repeats.", "note": "This is one small glass. Its step scatters from glass to glass by 0.6 to 1.2 V, depending on the layer, so only the mean of many is a prediction. A state's shares are as our DFT code divides it among the atoms, and another division would give other shares.", "caution": "Some of these results are doubtful; see the notes after them.", "zero_of_the_shifts": "The blank only adds HfO₂ to HfO₂, which should shift nothing, yet its vacuum step lies 0.26 ± 0.05 V from that of the stack with no layer, for an unknown cause. So the zero of these shifts is unsure by about that much, and those from the blank were mostly more negative than the measured ones.", "threshold_shift_of_all_cells_V": {"mean": -0.287, "standard_error": 0.082, "cells": 128, "mean_from_the_stack_with_no_layer": -0.023}, "r2SCAN": {"vacuum_step_hafnia_less_silica_eV": 1.084, "slab_gap_eV": 2.508, "highest_filled_state_shares": {"Si": 0.0, "O": 0.96, "Hf": 0.04, "Dy": 0.0, "Al": 0.0}, "lowest_empty_state_shares": {"Si": 0.42, "O": 0.58, "Hf": 0.0, "Dy": 0.0, "Al": 0.0}, "threshold_shift_V": -2.684, "largest_force_left_eV_per_angstrom": 0.103, "dopants": {"Al": {"effective_coordination_number": 4.34, "oxygen_bond_angstrom": 1.808, "share_of_its_oxygens_on_Si": 0.0, "share_of_its_oxygens_on_Hf": 0.89}, "Dy": {"effective_coordination_number": 4.97, "oxygen_bond_angstrom": 2.221, "share_of_its_oxygens_on_Si": 0.4, "share_of_its_oxygens_on_Hf": 0.6}}, "Si_O_Si_bridges": 43, "oxygens_on_one_Si": 9, "O_O_bonds": 0}, "structure_from_the_learned_potentials": {"cell_angstrom": [10.5, 10.5, 29.0], "elements": "Si Si Si Si O Si O O O O O O O O Si O Si O O O O Si Si O Si O Si Si O Si O Si O O Si O O Si Si O Si O O O Si O Si O O O O O O O O Si O O O Si O O O O O O Si O O O Si O O O O Hf Hf Hf O O Hf O Hf O Hf O O Hf O O Hf Hf O O Hf Hf O O Hf Hf O O O O Hf O O Hf O Hf O O Hf O O O O O O O Hf O O O O Hf Hf O O O O O Hf Hf O O O O O O O O Hf Hf O Dy Dy O O O Dy O Dy Dy O O Al O Dy O O O Al O", "tags": "10110101010010101001100110010000001010010001110011011111001011010101111012222222211112211112212111111122111221212121221211121121221112221212222211111111111111111111", "positions_angstrom": [[5.332, 1.284, 10.942], [0.029, 0.477, 6.275], [2.989, 1.875, 12.452], [1.294, 1.194, 9.918], [0.359, 4.674, 5.636], [9.483, 2.632, 11.139], [9.82, 3.483, 7.658], [9.286, 1.067, 11.594], [0.684, 6.24, 7.846], [6.886, 1.08, 11.092], [0.181, 1.954, 5.624], [3.672, 9.9, 7.928], [10.368, 7.166, 10.396], [10.15, 7.222, 5.647], [4.5, 3.969, 9.504], [7.643, 7.976, 5.725], [10.103, 6.511, 8.997], [6.54, 6.491, 7.523], [8.519, 3.264, 5.355], [4.814, 0.037, 10.072], [2.467, 1.751, 13.922], [5.299, 6.483, 8.535], [2.772, 0.63, 7.326], [3.039, 3.583, 12.332], [8.086, 0.007, 11.316], [7.267, 3.893, 7.578], [9.726, 9.904, 8.796], [2.615, 4.876, 11.406], [4.418, 3.445, 8.027], [9.18, 8.419, 6.152], [9.658, 9.838, 5.476], [4.358, 3.107, 6.456], [4.987, 6.878, 5.444], [2.139, 1.494, 8.554], [3.221, 7.798, 11.857], [1.559, 10.446, 6.484], [7.067, 7.569, 15.357], [0.732, 6.16, 6.216], [6.57, 6.749, 5.935], [5.272, 8.028, 9.072], [3.713, 6.039, 6.107], [9.44, 8.628, 7.771], [3.912, 6.239, 7.711], [5.11, 2.772, 10.351], [4.204, 9.233, 9.348], [2.982, 4.38, 9.919], [8.556, 4.02, 8.532], [9.779, 0.637, 7.72], [4.548, 1.392, 12.368], [1.635, 7.809, 12.3], [2.232, 6.563, 5.714], [0.363, 2.475, 10.237], [5.441, 5.303, 9.623], [7.667, 9.485, 12.454], [8.471, 3.255, 9.948], [0.425, 6.766, 12.018], [7.074, 5.351, 5.284], [8.817, 5.601, 8.856], [9.485, 3.514, 12.456], [9.993, 3.36, 6.047], [1.079, 5.302, 11.611], [2.26, 1.123, 11.222], [3.708, 4.437, 5.759], [0.587, 10.207, 9.652], [3.584, 1.677, 6.368], [3.545, 6.143, 11.81], [7.146, 3.866, 5.953], [8.171, 5.327, 15.749], [3.151, 8.498, 10.352], [8.5, 9.821, 9.842], [6.679, 6.032, 15.858], [5.812, 2.971, 5.723], [0.656, 2.787, 19.512], [0.72, 6.591, 23.663], [7.723, 6.59, 23.656], [4.223, 10.472, 22.185], [5.972, 2.636, 23.286], [7.722, 10.473, 22.187], [5.972, 4.107, 21.893], [9.474, 6.635, 21.7], [9.471, 2.636, 23.292], [5.99, 8.487, 18.133], [4.243, 9.432, 18.574], [7.856, 2.679, 20.041], [0.911, 9.052, 17.618], [5.973, 6.634, 21.7], [9.473, 4.107, 21.901], [0.494, 3.854, 17.7], [4.264, 7.986, 19.966], [4.166, 0.239, 20.095], [7.855, 9.321, 18.322], [7.723, 5.221, 22.182], [7.718, 3.784, 23.713], [0.755, 5.582, 20.167], [0.723, 5.223, 22.188], [6.226, 1.418, 16.177], [2.515, 0.153, 17.957], [4.255, 5.507, 19.741], [9.432, 1.078, 16.435], [2.41, 1.606, 19.532], [7.472, 5.346, 19.951], [7.762, 10.409, 16.533], [2.469, 1.387, 21.703], [2.471, 9.36, 21.902], [9.568, 1.459, 19.669], [0.813, 0.331, 20.146], [1.048, 7.708, 16.086], [0.72, 10.474, 22.188], [5.974, 1.384, 21.702], [5.977, 6.824, 19.474], [2.468, 6.638, 21.704], [9.723, 10.486, 18.213], [4.222, 5.222, 22.184], [4.193, 2.722, 19.567], [4.224, 6.588, 23.658], [5.411, 0.133, 15.016], [9.471, 9.358, 21.896], [4.223, 3.781, 23.711], [0.558, 10.427, 16.022], [5.973, 9.356, 21.896], [5.99, 1.776, 19.604], [7.68, 0.151, 19.906], [7.841, 7.832, 19.746], [0.722, 1.341, 23.663], [1.99, 5.479, 17.94], [9.559, 6.678, 19.524], [2.472, 2.635, 23.288], [6.01, 5.9, 17.388], [7.721, 9.032, 23.713], [0.719, 9.033, 23.714], [0.681, 7.958, 19.369], [2.35, 2.826, 17.681], [2.445, 6.752, 19.562], [2.471, 7.886, 23.29], [4.223, 9.03, 23.712], [0.722, 3.784, 23.716], [9.32, 7.983, 17.587], [7.722, 1.341, 23.662], [4.577, 2.681, 15.95], [4.221, 1.339, 23.657], [2.472, 4.108, 21.899], [9.472, 1.387, 21.706], [5.972, 7.884, 23.286], [9.471, 7.885, 23.286], [2.784, 8.121, 17.942], [6.099, 8.984, 13.899], [4.27, 4.161, 17.838], [5.596, 0.605, 17.963], [9.37, 5.007, 18.356], [6.411, 3.195, 18.048], [2.296, 1.395, 16.012], [9.192, 2.543, 17.872], [9.368, 3.842, 14.601], [9.463, 7.114, 15.458], [4.307, 8.441, 12.805], [9.896, 6.697, 13.212], [1.784, 6.113, 16.269], [3.142, 5.324, 15.574], [4.205, 4.105, 14.354], [8.028, 2.187, 15.316], [0.324, 2.614, 15.925], [0.28, 5.204, 15.883], [7.902, 3.965, 18.801], [5.838, 5.302, 14.698]]}, "structure_after_r2SCAN": {"cell_angstrom": [10.5, 10.5, 29.0], "elements": "Si Si Si Si O Si O O O O O O O O Si O Si O O O O Si Si O Si O Si Si O Si O Si O O Si O O Si Si O Si O O O Si O Si O O O O O O O O Si O O O Si O O O O O O Si O O O Si O O O O Hf Hf Hf O O Hf O Hf O Hf O O Hf O O Hf Hf O O Hf Hf O O Hf Hf O O O O Hf O O Hf O Hf O O Hf O O O O O O O Hf O O O O Hf Hf O O O O O Hf Hf O O O O O O O O Hf Hf O Dy Dy O O O Dy O Dy Dy O O Al O Dy O O O Al O", "tags": "10110101010010101001100110010000001010010001110011011111001011010101111012222222211112211112212111111122111221212121221211121121221112221212222211111111111111111111", "positions_angstrom": [[5.301, 1.307, 10.964], [0.029, 0.477, 6.275], [2.865, 1.873, 12.341], [1.271, 1.145, 9.876], [0.359, 4.674, 5.636], [9.487, 2.613, 11.086], [9.82, 3.483, 7.658], [9.268, 1.064, 11.575], [0.684, 6.24, 7.846], [6.848, 1.088, 11.165], [0.181, 1.954, 5.624], [3.672, 9.9, 7.928], [10.291, 7.353, 10.288], [10.15, 7.222, 5.647], [4.494, 3.98, 9.498], [7.643, 7.976, 5.725], [10.074, 6.557, 8.961], [6.54, 6.491, 7.523], [8.519, 3.264, 5.355], [4.812, 0.046, 10.085], [2.239, 1.704, 13.743], [5.299, 6.483, 8.535], [2.772, 0.63, 7.326], [2.838, 3.563, 12.172], [8.062, 0.01, 11.306], [7.267, 3.893, 7.578], [9.726, 9.904, 8.796], [2.505, 4.892, 11.273], [4.418, 3.445, 8.027], [9.18, 8.419, 6.152], [9.658, 9.838, 5.476], [4.358, 3.107, 6.456], [4.987, 6.878, 5.444], [2.139, 1.494, 8.554], [3.201, 7.768, 11.792], [1.559, 10.446, 6.484], [7.097, 7.388, 15.211], [0.732, 6.16, 6.216], [6.57, 6.749, 5.935], [5.289, 8.038, 9.052], [3.713, 6.039, 6.107], [9.44, 8.628, 7.771], [3.912, 6.239, 7.711], [5.124, 2.791, 10.338], [4.216, 9.239, 9.348], [2.962, 4.394, 9.811], [8.556, 4.02, 8.532], [9.779, 0.637, 7.72], [4.464, 1.5, 12.348], [1.618, 7.827, 12.213], [2.232, 6.563, 5.714], [0.345, 2.424, 10.167], [5.446, 5.305, 9.618], [7.682, 9.432, 12.393], [8.448, 3.216, 9.915], [0.372, 6.855, 11.863], [7.074, 5.351, 5.284], [8.817, 5.601, 8.856], [9.559, 3.544, 12.346], [9.993, 3.36, 6.047], [0.983, 5.406, 11.307], [2.264, 1.015, 11.126], [3.708, 4.437, 5.759], [0.598, 10.153, 9.615], [3.584, 1.677, 6.368], [3.471, 6.114, 11.711], [7.146, 3.866, 5.953], [8.153, 5.121, 15.527], [3.139, 8.479, 10.286], [8.464, 9.89, 9.795], [6.676, 5.836, 15.613], [5.812, 2.971, 5.723], [0.682, 2.51, 19.229], [0.752, 6.304, 23.337], [7.755, 6.304, 23.33], [4.255, 10.185, 21.86], [6.004, 2.349, 22.96], [7.754, 10.187, 21.861], [6.004, 3.82, 21.567], [9.507, 6.348, 21.374], [9.504, 2.349, 22.967], [6.012, 8.223, 17.82], [4.279, 9.171, 18.266], [7.878, 2.434, 19.768], [0.953, 8.851, 17.358], [6.006, 6.348, 21.374], [9.505, 3.82, 21.576], [0.583, 3.66, 17.521], [4.293, 7.734, 19.659], [4.198, -0.026, 19.779], [7.859, 9.068, 18.005], [7.755, 4.935, 21.857], [7.75, 3.497, 23.387], [0.8, 5.283, 19.794], [0.755, 4.937, 21.863], [6.248, 1.273, 15.957], [2.564, -0.091, 17.664], [4.279, 5.247, 19.463], [9.463, 0.85, 16.158], [2.462, 1.334, 19.258], [7.494, 5.075, 19.612], [7.771, 10.18, 16.197], [2.501, 1.1, 21.378], [2.503, 9.073, 21.576], [9.584, 1.196, 19.365], [0.848, 0.047, 19.801], [1.052, 7.525, 15.826], [0.752, 10.187, 21.863], [6.006, 1.097, 21.377], [6.006, 6.57, 19.187], [2.501, 6.351, 21.379], [9.726, 10.24, 17.9], [4.254, 4.936, 21.858], [4.261, 2.461, 19.306], [4.256, 6.302, 23.333], [5.322, -0.005, 14.836], [9.503, 9.071, 21.571], [4.255, 3.494, 23.386], [0.605, 10.239, 15.754], [6.005, 9.069, 21.57], [6.044, 1.51, 19.327], [7.698, -0.106, 19.583], [7.856, 7.587, 19.445], [0.754, 1.054, 23.338], [2.099, 5.243, 17.584], [9.58, 6.434, 19.218], [2.504, 2.349, 22.963], [5.967, 5.641, 17.103], [7.753, 8.746, 23.388], [0.751, 8.747, 23.388], [0.716, 7.694, 19.073], [2.431, 2.603, 17.464], [2.484, 6.507, 19.251], [2.503, 7.599, 22.964], [4.255, 8.744, 23.387], [0.754, 3.497, 23.39], [9.337, 7.748, 17.335], [7.754, 1.054, 23.337], [4.595, 2.544, 15.67], [4.254, 1.052, 23.332], [2.504, 3.822, 21.574], [9.504, 1.1, 21.38], [6.005, 7.598, 22.96], [9.503, 7.598, 22.96], [2.812, 7.884, 17.644], [6.129, 8.84, 13.837], [4.317, 3.898, 17.626], [5.632, 0.351, 17.672], [9.4, 4.764, 18.052], [6.459, 2.902, 17.712], [2.355, 1.203, 15.799], [9.17, 2.309, 17.613], [9.407, 3.649, 14.5], [9.461, 6.914, 15.252], [4.324, 8.394, 12.699], [9.817, 6.759, 13.01], [1.799, 5.934, 15.948], [3.09, 5.231, 15.088], [4.264, 3.96, 14.073], [8.054, 1.983, 15.059], [0.37, 2.424, 15.778], [0.278, 5.048, 15.624], [7.959, 3.677, 18.481], [5.862, 5.208, 14.378]]}, "notes_on_the_results": {"known_limit": "Where our DFT code holds a lanthanide's 4f shell in the core, it uses pslibrary's PAW files with an added f projector. That projector was set by agreement with VASP, so a repeat in VASP isn't wholly independent. "}, "run_times": ["melt and quench of 2 cells with the learned potential PET-MAD, 64 runs (164 atoms): 2,226 to 5,604 s each on 4 vCPUs (AMD EPYC, Intel Xeon).", "r²SCAN relaxation in our DFT code, 128 runs (164 atoms): 126 to 999 s each on 16 vCPUs (AMD EPYC, Intel Xeon).", "HSE06 single point in our DFT code, 4 runs (164 atoms): 630 to 1,630 s each on 16 vCPUs (AMD EPYC, Intel Xeon)."]}